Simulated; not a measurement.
{"formula": "KTlAl2Br8", "space_group": "R-3", "property": "effective masses", "method": {"name": "r²SCAN+rVV10 without spin–orbit coupling or phonons, as the bare bands' conductivity masses, averaged over each edge's carriers at 300 K", "program": "The DFT code and BoltzTraP2 26.3.1"}, "notes": ["A carrier's mass is the harmonic mean over directions.", "The distance to the next band is the least at one k-point, among the states within 0.1 eV of the edge.", "Spin–orbit coupling on its heavy atoms can change the masses markedly.", "Coordinates of k are in the reciprocal axes of the conventional cell.", "The remaining notes are on the crystal's structure and ground state.", "Without spin–orbit coupling, the gap in r²SCAN+rVV10 of a halide of Tl or Pb is typically about 10% too narrow.", "With spin–orbit coupling a gap in r²SCAN+rVV10 is usually too narrow, so it needn't be nearer the real one than the gap without."], "caution": "Some of these results are doubtful; see the notes after them.", "values": {"electron_mass_mₑ": 2.6, "electron_masses_by_direction_mₑ": {"in the ab plane": 1.9, "along c": 8.1}, "electron_density_of_states_mass_mₑ": 8.7, "effective_density_of_conduction_states_at_300_K_per_cm3": 6.4e+20, "conduction_bottom_at": "near k = (0.06, 0.27, 0.23)", "distance_to_the_next_conduction_band_eV": 0.22, "hole_mass_mₑ": 8.0, "hole_masses_by_direction_mₑ": {"in the ab plane": 12, "along c": 4.7}, "hole_density_of_states_mass_mₑ": 17, "effective_density_of_valence_states_at_300_K_per_cm3": 1.7e+21, "valence_top_at": "zone-boundary point k = (0, 0.5, 1)", "distance_to_the_next_valence_band_eV": 0.0}, "structure": {"cell": {"a": 6.962, "c": 28.433}, "sites": [["K", "3a", 0, 0, 0], ["Tl", "3b", 0, 0, 0.5], ["Al", "6c", 0, 0, 0.241], ["Br", "6c", 0, 0, 0.1604], ["Br", "18f", -0.0061, 0.3898, 0.9349]], "relaxed_in": "r²SCAN+rVV10", "starting_structure": "a calculated one from the Alexandria database"}, "ground_state": {"method": "r²SCAN+rVV10", "program": "dft", "energy_above_hull_meV_per_atom": 16, "magnetic_order": "none"}, "notes_on_the_results": {"notes": ["With spin–orbit coupling the valence top is at Γ, so the holes' masses may differ from these."], "on_the_method": {"known_error": "We have no test on bands as narrow as its holes', whose masses depend strongly on the functional, and whose real carriers often hop as small polarons."}}, "run_times": {"this_property": ["r²SCAN+rVV10 single point with band energies, 5 runs (12 atoms, 25 k-points): from 12 s (bands at 270 k-points) to 33 s (bands at 320 k-points) on 16 vCPUs, summing to 89 s.", "r²SCAN+rVV10 single point with band energies, 2 runs (12 atoms, 25 k-points): 15 s (bands at 1 k-point) and 30 s (bands at 14 k-points) on 4 vCPUs (Intel Xeon).", "BoltzTraP2, band interpolation and Boltzmann transport (12 atoms, 11 bands, 553 irreducible k-points): 20 s on 4 vCPUs (Intel Xeon).", "Together these used 28 vCPU-minutes."]}}